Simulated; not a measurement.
{"formula": "Y4BSe2S", "space_group": "I-4m2", "property": "relaxed structure and formation energy", "method": {"name": "r²SCAN", "program": "dft", "known_error": "On compounds other than oxides and halides in our tests, it missed measured formation enthalpies by 0.06 eV per atom and volumes by 1.6% on average. Its competing phases and elements may have used any of our builds. Put on one zero, their energies agreed within 0.13 meV per atom in nine of ten, but about one magnetic run in fifty ended in another state."}, "notes": ["A learned potential took the relaxation's first steps, and DFT finished it. No distortion of lower symmetry was looked for, except any that an order of spins or orbitals brings, so the crystal may be unstable against one.", "The hull is built from a list of measured and predicted phases of these elements, in the same method. Most of those were relaxed by a learned potential and then loosely by DFT, which in a few left the potential's cell as it was.", "In our tests the cohesive energies of 22 transition metals missed by 0.4 eV per atom on average, and a compound carries its elements' errors in proportion.", "The states at the Fermi level are averaged over about 0.1 eV.", "A label such as Y1 counts that element's sites, in the structure's order.", "Our list of phases has no other structure of this formula, so none was compared."], "values": {"formation_energy_eV_per_atom": -1.724, "energy_above_hull_meV_per_atom": 56, "cohesive_energy_eV_per_atom": 5.56, "band_gap_eV": 0.0, "states_at_fermi_level_per_eV_per_atom": 0.24, "unenhanced_sommerfeld_coefficient_mJ_per_K2_per_mol_of_atoms": 0.57, "density_g_per_cm3": 5.17, "volume_Å3_per_atom": 22.32, "magnetic_order": "none", "dimensions_of_bonding": 3, "is_polar": false, "nearest_neighbours_Å": {"Y–B": 2.55, "Y–S": 2.77, "Y–Se": 2.81}, "neighbours": {"Y1": "1 B at 2.55 Å, 3 Se (2 at 2.83 and 1 at 3.09 Å) and 2 S at 2.83 Å [YBSe₃S₂ octahedron, angles 85 to 95°]", "Y2": "1 S at 2.77 Å, 2 B at 2.81 Å and 3 Se (2 at 2.81 and 1 at 2.87 Å) [YSB₂Se₃ octahedron]", "B": "6 Y (2 at 2.55 and 4 at 2.81 Å)", "Se1": "6 Y (4 at 2.81 and 2 at 3.09 Å)", "Se2": "6 Y (4 at 2.83 and 2 at 2.87 Å)", "S": "6 Y (2 at 2.77 and 4 at 2.83 Å)"}, "shortest_distances_of_other_pairs_Å": {"Y–Y": 3.77}, "lowest_mixture_of_other_formulas": [{"formula": "Y6BSe3S2", "space_group": "C2/m", "share_of_atoms": 0.75, "formation_energy_eV_per_atom": -1.94, "structure_is_by_analogy": true}, {"formula": "Y6BSe5", "space_group": "C2/m", "share_of_atoms": 0.15, "formation_energy_eV_per_atom": -1.854, "structure_is_from": "Alexandria"}, {"formula": "YB2", "space_group": "P6/mmm", "share_of_atoms": 0.075, "formation_energy_eV_per_atom": -0.629, "structure_is_from": "the Materials Project"}, {"formula": "Y", "share_of_atoms": 0.025}], "energy_above_that_mixture_meV_per_atom": 56}, "structure": {"cell": {"a": 5.625, "c": 11.286}, "sites": [["Y", "4e", 0, 0, 0.2262], ["Y", "4f", 0, 0.5, 0.5044], ["B", "2a", 0, 0, 0], ["Se", "2b", 0, 0, 0.5], ["Se", "2c", 0, 0.5, 0.25], ["S", "2d", 0, 0.5, 0.75]], "relaxed_in": "r²SCAN", "before_relaxation": {"source": "a calculated one from the Alexandria database", "space_group": "I-4m2", "cell": {"a": 5.634, "c": 11.29}, "sites": [["Y", "4e", 0, 0, 0.2273], ["Y", "4f", 0, 0.5, 0.5046], ["B", "2a", 0, 0, 0], ["Se", "2b", 0, 0, 0.5], ["Se", "2c", 0, 0.5, 0.25], ["S", "2d", 0, 0.5, 0.75]]}}, "notes_on_the_results": {"notes": ["Through its 3 Se and 2 S, Y1 shares edges with 8 Y, and corners with 9 Y (Y–S/Se–Y 85 to 180°). Through its 3 Se and 1 S, Y2 shares edges with 4 Y, and corners with 12 Y (Y–S/Se–Y 85 to 180°). That count leaves out B.", "The formation energy is relative to hcp Y (ferromagnetic in r²SCAN, unlike the real metal; the moments lower that metal by about 40 meV per Y atom), α-rhombohedral B, trigonal Se and orthorhombic S₈.", "No lower state came from starting with parallel spins."]}, "run_times": {"relaxation_and_ground_state": ["The learned potential PET-MAD, first guess at the structure, which DFT may not use (8 atoms): 11 s on 4 vCPUs (AMD EPYC).", "r²SCAN single point, 5 runs (8 atoms): from 11 s (200 k-points, light settings) to 18 s (600 k-points) on 4 vCPUs (AMD EPYC), summing to 74 s.", "r²SCAN relaxation (8 atoms, 200 k-points, 5 steps): 19 s on 4 vCPUs (AMD EPYC).", "r²SCAN single point with band energies (8 atoms, 245 k-points, bands at 114 k-points): 24 s on 4 vCPUs (AMD EPYC).", "Together these used 8.5 vCPU-minutes."]}}